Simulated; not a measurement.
{"formula": "SbF3", "space_group": "Ama2", "property": "relaxed structure and ground state", "method": {"name": "SCAN", "program": "VASP 6.6.1", "in_general": "The crystal is relaxed with density functional theory in VASP, a plane-wave PAW code, using SCAN, a meta-GGA functional, with spin. DFT starts from a learned potential's guess (PET-MAD or PET-OMat) where that lies near the starting structure, and from the starting structure too where the guess goes far. A few collinear magnetic orders are tried wherever a moment survives, and the relaxation keeps the starting symmetry unless such an order lowers it. All this is at 0 K, for perfectly ordered crystals, without zero-point energy, spin–orbit coupling, a Hubbard U or long-range dispersion forces. VASP gives the energies, forces and stresses, and our own optimiser moves the atoms and the cell, with the stress corrected for the finite cutoff."}, "structure": {"cell": {"a": 7.207, "b": 7.352, "c": 4.817}, "sites": [["Sb", "4b", 0.25, 0.2069, 0], ["F", "4b", 0.25, 0.4582, 0.1435], ["F", "8c", 0.07, 0.2947, 0.7237]], "relaxed_in": "SCAN", "starting_structure": "a measured one from the Crystallography Open Database", "before_relaxation": {"space_group": "Ama2", "cell": {"a": 7.26, "b": 7.46, "c": 4.95}, "sites": [["Sb", "4b", 0.25, 0.2138, 0], ["F", "4b", 0.25, 0.4474, 0.153], ["F", "8c", 0.0685, 0.294, 0.7398]]}}, "values": {"volume_Å3_per_atom": 15.95, "density_g_per_cm3": 4.65, "formation_energy_eV_per_atom": -2.429, "band_gap_eV": 5.0, "least_direct_gap_eV": 5.48, "magnetic_order": "none"}, "measured": ["Measured at an unlisted temperature: a = 7.260 Å, b = 7.460 Å and c = 4.950 Å (Journal of the Chemical Society A: Inorganic, Physical, Theoretical, page 2751, 1970; COD 1527327). The relaxed volume is 4.8% smaller. In the measured cell, the relaxed fractional coordinates put every atom within 0.09 Å of its measured place. One Sb atom's 3 nearest F in the measured crystal lie at a mean of 1.92 Å, and in the relaxed one the same atoms lie at a mean of 1.97 Å. Either the calculation or the measurement may be at fault, since published coordinates are often much less sure than the cell."], "notes_on_the_results": {"notes": ["Relaxed SbF₃: space group Ama2, 8 atoms in the primitive cell, 15.95 Å³ per atom, 4.65 g/cm³", "Neighbours: Sb has 6 F (3 at 1.97, 1 at 2.51 and 2 at 2.55 Å) [SbF₃ trigonal pyramid]. F1 has 2 Sb at 1.97 and 2.51 Å (157° apart). F2 has 2 Sb at 1.97 and 2.55 Å (152° apart).", "The strongest bonds, judged by their lengths, form chains, and the shortest contact between those is Sb–F at 2.55 Å.", "Formation energy: −2.429 eV per atom, from rhombohedral Sb (space group R-3m) and F₂ molecules.", "Magnetism: no moments survive from a start with parallel spins.", "Band gap (SCAN): 5.00 eV, indirect, from the zone-boundary point k = (0, 1, 0) to Γ. The least direct gap is 5.48 eV, at Γ. Here k is in the reciprocal axes of the conventional cell."]}, "run_times": {"this_calculation": ["VASP, SCAN single point (8 atoms, 48 k-points, spin-polarised, light settings): 98 s on 4 vCPUs (AMD EPYC).", "The learned potential PET-OMat, finite-difference Hessian to precondition DFT's relaxation, 2 runs (8 atoms): 8 to 10 s each on 4 vCPUs (AMD EPYC).", "VASP, SCAN relaxation (8 atoms, 48 k-points, 7 steps): 6.5 min on 4 vCPUs (AMD EPYC).", "VASP, SCAN relaxation (8 atoms, 144 k-points, 3 steps): 79 s on 16 vCPUs (AMD EPYC).", "VASP, SCAN single point with band energies (8 atoms, 96 k-points, bands at 96 k-points): 5.2 min on 4 vCPUs (AMD EPYC).", "Together these used 76 vCPU-minutes."]}}